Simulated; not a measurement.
{"formula": "PdGeRuO6", "space_group": "P4_2nm", "property": "magnetic ordering temperature, exchange couplings and magnons", "method": {"name": "r²SCAN fit to collinear orders' energies, with a classical Monte Carlo", "program": "The DFT code and UppASD 6.0.2", "known_error": "On insulators in our tests, it came within a quarter of the measured ordering temperature for 8 of 17, and was mostly too high."}, "notes": ["These values belong to the calculated collinear order, which may well not be the real one, and another order would have others.", "The couplings are from the energies of collinear orders, with the relaxed crystal held. 14 runs were made, in cells of up to 36 atoms. The k-meshes have 50 to 100 points.", "The model leaves out anisotropy, which can hold a collinear order against a small gain.", "The Curie–Weiss temperature is much rougher than an ordering temperature, and can have the wrong sign where couplings compete.", "A coupling's neighbours are the number of such pairs that an atom of its first site has, on average.", "With the same couplings, quantum spins S would have mean-field and Curie–Weiss temperatures (S + 1)/S times as large as these classical ones.", "The remaining notes are on the crystal's structure and ground state.", "r²SCAN can choose the wrong magnetic order, or give one to a crystal that really has none."], "caution": "Some of these results are doubtful; see the notes after them.", "structure": {"cell": {"a": 4.494, "c": 9.102}, "sites": [["Pd", "2a", 0, 0, 0], ["Ge", "2a", 0, 0, 0.3329], ["Ru", "2a", 0, 0, 0.6648], ["O", "4c", 0.1872, 0.1872, 0.4945], ["O", "4c", 0.1924, 0.1924, 0.1743], ["O", "4c", 0.1997, 0.1997, 0.8313]], "relaxed_in": "r²SCAN", "starting_structure": "a calculated one from the Alexandria database"}, "values": {"neel_temperature_K": null, "mean_field_temperature_K": null, "curie_weiss_temperature_K": -90, "model_keeps_the_order": false, "magnon_bandwidth_meV": null, "mean_spins_with_what_they_induce_μB": {"Ru": 2.0}, "chief_couplings": [{"pair": "Ru–Ru", "distance_Å": 4.49, "neighbours": 4, "spins": "half opposed", "J_meV": -1.86}, {"pair": "Ru–Ru", "distance_Å": 5.55, "neighbours": 4, "spins": "half opposed", "J_meV": -1.41}, {"pair": "Ru–Ru", "distance_Å": 5.55, "neighbours": 4, "spins": "half opposed", "J_meV": -1.28}, {"pair": "Ru–Ru", "distance_Å": 6.36, "neighbours": 2, "spins": "opposed", "J_meV": -2.41}, {"pair": "Ru–Ru", "distance_Å": 9.1, "neighbours": 2, "spins": "parallel", "J_meV": -0.18}]}, "ground_state": {"method": "r²SCAN", "program": "dft", "energy_above_hull_meV_per_atom": 26, "magnetic_order": "antiferromagnetic"}, "notes_on_the_results": {"notes": ["They are fitted to E = −Σ J e·e over pairs of unit vectors, so a positive J favours parallel spins. There are 5 couplings, out to 9.1 Å, which take in those of longer bonds. The fit has no separate term for 4 bonds within that reach, the shortest at 6.36 Å, so their couplings are either missing or taken in by others. The fit misses the energies by 0.09 meV per spin, where those energies span 14 meV per spin.", "All of one atom's couplings add up to: Ru +4.47 meV. In such a sum each counts as positive where it favours this order. In the model, parallel spins lie 14 meV per spin above this order, with the structure held.", "Cooled in UppASD, the model ends in a spiral or canted state, 1.3 meV per spin below this order. That gain is 36.3% of the cooled state's energy. In that state the Ru–Ru pairs at 4.49 Å that are parallel in this order have a mean cosine of −0.19, and the Ru–Ru pairs at 5.55 Å that are parallel in this order have a mean cosine of −0.26.", "In a classical Monte Carlo (UppASD) the cooled state orders at 9.9 K, against 28 K in mean field. Since that state isn't the collinear order that was calculated, neither of its temperatures is given as a value.", "The remaining notes are on the crystal's structure and ground state.", "Without a U, the gap in r²SCAN of a compound with moments on an open d shell can be several times too narrow.", "The ground state leaves out spin–orbit coupling, which is strong on Ru, and can change or remove the moments, and with them the order and any gap."]}, "run_times": {"this_property": ["r²SCAN single point, 12 runs (36 atoms, spin-polarised): from 16 s (75 k-points) to 38 s (60 k-points) on 16 vCPUs (AMD EPYC), summing to 4.6 min.", "r²SCAN single point, 2 runs (18 atoms, 100 k-points, spin-polarised): 26 to 35 s each on 4 vCPUs (AMD EPYC).", "UppASD, classical Heisenberg Monte Carlo temperature scan with the model's ground state (4 spins and 32 couplings per cell, supercells of some thousands of spins): 73 s on 16 vCPUs (AMD EPYC).", "Together these used 98 vCPU-minutes."]}}